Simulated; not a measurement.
{"formula": "BPSe4", "space_group": "I-4", "property": "Raman spectrum", "method": {"name": "harmonic modes at Γ, from force constants, Born charges and Raman tensors by perturbation theory in r²SCAN, with Placzek's formula for a powder's areas at 532 nm and 300 K, off resonance", "program": "The DFT code, with our own scripts for the modes, their symmetries and their areas", "known_error": "In our tests on 40 insulators, half of 110 measured Raman lines were met within 1.4%, and nine in ten within 7%; the line of largest area was the one that is measured strongest in 8 of 10 crystals (whose spectra we took from memory), and no efficiency was set against a measured one."}, "notes": ["Strongest means of largest area. Widths aren't calculated, and a narrow line may stand taller.", "Only a few kinds of bond are examined in naming a mode's motion, so it may also stretch others.", "Stability away from Γ wasn't calculated.", "The remaining notes are on the crystal's structure and ground state.", "The gap in r²SCAN is typically 20 to 30% too narrow, by our tests."], "caution": "Some of these results are doubtful; see the notes after them.", "values": {"lines_allowed_by_symmetry": 11, "strongest_line_cm-1": 194, "strongest_line_percent_of_area": 33, "strongest_line_efficiency_1e-9_per_cm_per_sr": 3600, "total_efficiency_1e-9_per_cm_per_sr": 11000, "lines": [{"frequency_cm-1": 80, "symmetry": "E", "area_percent_of_strongest": 11, "kinetic_energy_and_motion": "Se 98%"}, {"frequency_cm-1": 119, "symmetry": "A", "area_percent_of_strongest": "<1", "kinetic_energy_and_motion": "Se 100%"}, {"frequency_cm-1": 149, "symmetry": "B", "area_percent_of_strongest": 35, "kinetic_energy_and_motion": "Se 88%"}, {"frequency_cm-1": 167, "symmetry": "E", "area_percent_of_strongest": 72, "kinetic_energy_and_motion": "Se 89%"}, {"frequency_cm-1": 194, "symmetry": "A", "area_percent_of_strongest": 100, "kinetic_energy_and_motion": "Se 100%"}, {"frequency_cm-1": 214, "symmetry": "B", "area_percent_of_strongest": 11, "kinetic_energy_and_motion": "Se 95%"}, {"frequency_cm-1": 226, "symmetry": "A", "area_percent_of_strongest": 65, "kinetic_energy_and_motion": "Se 100%"}, {"frequency_cm-1": 358, "symmetry": "B", "area_percent_of_strongest": 6, "kinetic_energy_and_motion": "P 70%, Se 24%"}, {"frequency_cm-1": 399, "symmetry": "E", "area_percent_of_strongest": "<1", "kinetic_energy_and_motion": "P 80%, Se 17%"}, {"frequency_cm-1": 508, "symmetry": "B", "area_percent_of_strongest": 2, "kinetic_energy_and_motion": "B 87%; stretches B–Se"}, {"frequency_cm-1": 593, "symmetry": "E", "area_percent_of_strongest": 1, "kinetic_energy_and_motion": "B 90%; stretches B–Se"}], "optical_modes_by_where_symmetry_allows_them": {"Raman": "3A", "Raman and infrared": "4B + 4E"}, "mean_electronic_permittivity": 7.02}, "structure": {"cell": {"a": 5.707, "c": 8.546}, "sites": [["B", "2a", 0, 0, 0], ["P", "2c", 0, 0.5, 0.25], ["Se", "8g", 0.2113, 0.234, 0.1181]], "relaxed_in": "r²SCAN", "starting_structure": "a calculated one from the Open Quantum Materials Database"}, "ground_state": {"method": "r²SCAN", "program": "dft", "energy_above_hull_meV_per_atom": 22, "magnetic_order": "none"}, "notes_on_the_results": {"notes": ["The line at 167 cm⁻¹ is 72% as strong as the strongest, so the calculation's error could make them change places.", "In the vibration at 194 cm⁻¹, with the largest move of an atom taken as 0.1 Å, the first-order changes of length include +0.05 Å for B–Se (2.06 Å long) and +0.06 Å for P–Se (2.24 Å long).", "With a least direct gap of only 1.93 eV in r²SCAN, the Raman strengths are rough, and in our test a gap of 1.2 eV gave ZnO the wrong strongest line. They grow fast as a gap narrows, so any error in the gap shows in them, and a laser of 2.33 eV that is near the real gap, or above it, gives other strengths, by resonance.", "Polar modes are given at their transverse frequencies, with only the Raman area that is scattered within about 15 cm⁻¹ of those. Their longitudinal and oblique waves scatter at other frequencies, up to 609 cm⁻¹, and are left out of the lines, the total and the shares."]}, "run_times": {"this_property": ["r²SCAN DFPT Γ-point phonons, permittivity and Born charges with their ground state (6 atoms, 5×5×5 k-mesh, further k-points of its own for the field's response): 13 s on 16 vCPUs (AMD EPYC).", "r²SCAN DFPT Raman tensors and χ⁽²⁾ with their ground state (6 atoms, 4×4×4 k-mesh, 7×7×7 k-mesh for the density and further k-points of its own for the field's response): 27 s on 16 vCPUs (AMD EPYC).", "Together these used 11 vCPU-minutes."]}}